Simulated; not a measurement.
{"series": "added HF (3/8 for each (1×1) cell), on H-ended (100) faces of the class: group IV", "what_changes": "the material, and with it the slab's cell and thickness", "about": "These values are gathered from the members' own records, and the series may have further members that aren't given here. A pair of members is compared in the methods that have both. The methods disagree on it if two put it in opposite orders, each by more than any stated margin, and it's otherwise too close to tell if one is within that margin. Signs are counted likewise. A percentage is null where the mean size is within the margin. Agreement between methods doesn't show that they're right.", "quantities": [{"quantity": "the mean energy of HF(g) → HF(surface, split or whole), in eV", "methods_and_checks": ["r²SCAN+rVV10, on the lowest structures that a search on learned potentials and DFT's relaxations found. A mean or a change counts from the starting surface. RPBE, rev-vdW-DF2 and HSE06 are single points on the r²SCAN+rVV10 structures and lattice, and of those only rev-vdW-DF2 has dispersion. The cell keeps the untreated lattice, so a modified layer can be strained. Energies have no zero-point, thermal or spin–orbit terms, and none is a barrier. Against measurements, r²SCAN+rVV10 overbound atoms on metals by a mean 12% of their bonds (28% for halogens), where RPBE erred by 5%, and its shifts of levels were off by 38%. Both missed our marks. No binding energy was checked on a semiconductor."], "members": [{"member": "Ge(100)-(2×1), with one H on each dimer atom, at 2.3 per nm²", "note": "Back bonds broken in the cell: 2. Added atoms that lie beneath a neighbour: 0. Still whole: 1 of the 3 HF.", "r²SCAN+rVV10": -0.52, "RPBE": -0.1, "rev-vdW-DF2": -0.41, "HSE06": -0.26}, {"member": "Si(100)-(2×1), with one H on each dimer atom, at 2.5 per nm²", "note": "Back bonds broken in the cell: 3. Added atoms that lie beneath a neighbour: 0. Atoms other than H, N, O, S and halogens that lie over 1.2 Å from the starting places that they best match: 1 Si (up to 4.6 Å; 1 lifted by over 1.5 Å, and at most 2.0). Still whole: 0 of the 3 HF.", "r²SCAN+rVV10": -1.42, "RPBE": -0.96, "rev-vdW-DF2": -1.29, "HSE06": -1.17}, {"member": "Si₀.₅Ge₀.₅(100)-(2×1), with one H on each dimer atom, at 2.4 per nm²", "note": "Back bonds broken in the cell: 4. Added atoms that lie beneath a neighbour: 0. Atoms other than H, N, O, S and halogens that lie over 1.2 Å from the starting places that they best match: 1 Si (up to 4.9 Å; 1 lifted by over 1.5 Å, and at most 2.2). Still whole: 0 of the 3 HF. New bonds among the surface's own atoms: 1 Ge–Si.", "r²SCAN+rVV10": -1.43, "RPBE": -1.01, "rev-vdW-DF2": -1.28, "HSE06": -1.2}, {"member": "diamond(100)-(2×1), with one H on each dimer atom, at 5.9 per nm²", "note": "Back bonds broken in the cell: 1. Added atoms that lie beneath a neighbour, other than H on N, O or a halogen: 0. Still whole: 5 of the 6 HF. A whole HF that only dispersion holds didn't count, and might be lower.", "r²SCAN+rVV10": -0.2, "RPBE": 0.13, "rev-vdW-DF2": -0.13, "HSE06": -0.03}], "agreement": {"margin": 0.03, "all methods": {"on_each_member's_sign": {"agree": 3, "disagree": 1}, "on_each_pair's_order": {"agree": 5, "disagree": 0, "too_close_to_tell": 1}}, "RPBE against r²SCAN+rVV10": {"on_each_member's_sign": {"agree": 3, "disagree": 1}, "on_each_pair's_order": {"agree": 5, "disagree": 0, "too_close_to_tell": 1}, "mean_difference": 0.407, "mean_absolute_difference_as_percent_of_the_mean_size": 45.7, "mean_absolute_difference_in_changes_between_members_as_percent_of_their_mean_size": 8.5}, "rev-vdW-DF2 against r²SCAN+rVV10": {"on_each_member's_sign": {"agree": 4, "disagree": 0}, "on_each_pair's_order": {"agree": 5, "disagree": 0, "too_close_to_tell": 1}, "mean_difference": 0.115, "mean_absolute_difference_as_percent_of_the_mean_size": 12.9, "mean_absolute_difference_in_changes_between_members_as_percent_of_their_mean_size": 5.7}, "HSE06 against r²SCAN+rVV10": {"on_each_member's_sign": {"agree": 3, "disagree": 0, "too_close_to_tell": 1}, "on_each_pair's_order": {"agree": 5, "disagree": 0, "too_close_to_tell": 1}, "mean_difference": 0.228, "mean_absolute_difference_as_percent_of_the_mean_size": 25.5, "mean_absolute_difference_in_changes_between_members_as_percent_of_their_mean_size": 6.3}}}, {"quantity": "the rise of the vacuum level over the slab's inside, in eV", "methods_and_checks": ["r²SCAN+rVV10, on the lowest structures that a search on learned potentials and DFT's relaxations found. A mean or a change counts from the starting surface. RPBE, rev-vdW-DF2 and HSE06 are single points on the r²SCAN+rVV10 structures and lattice, and of those only rev-vdW-DF2 has dispersion. The cell keeps the untreated lattice, so a modified layer can be strained. Energies have no zero-point, thermal or spin–orbit terms, and none is a barrier. Against measurements, r²SCAN+rVV10 overbound atoms on metals by a mean 12% of their bonds (28% for halogens), where RPBE erred by 5%, and its shifts of levels were off by 38%. Both missed our marks. No binding energy was checked on a semiconductor. A rebuilt layer's shift of levels depends on the structure that its search ended in, which all the methods share. In 76 such layers a second search moved it by a mean 22% (0.24 eV) in r²SCAN+rVV10, and by up to 2 eV, with a change of sign. It moved 78 plain overlayers' shifts by a mean 4%, and seven of those by 0.05 to 0.5 eV."], "members": [{"member": "Ge(100)-(2×1), with one H on each dimer atom, at 2.3 per nm²", "r²SCAN+rVV10": 0.47, "RPBE": 0.44, "rev-vdW-DF2": 0.45, "HSE06": 0.49}, {"member": "Si(100)-(2×1), with one H on each dimer atom, at 2.5 per nm²", "r²SCAN+rVV10": 0.39, "RPBE": 0.37, "rev-vdW-DF2": 0.38, "HSE06": 0.41}, {"member": "Si₀.₅Ge₀.₅(100)-(2×1), with one H on each dimer atom, at 2.4 per nm²", "r²SCAN+rVV10": 0.42, "RPBE": 0.4, "rev-vdW-DF2": 0.41, "HSE06": 0.45}, {"member": "diamond(100)-(2×1), with one H on each dimer atom, at 5.9 per nm²", "r²SCAN+rVV10": 0.73, "RPBE": 0.72, "rev-vdW-DF2": 0.7, "HSE06": 0.76}], "agreement": {"margin": 0.03, "all methods": {"on_each_member's_sign": {"agree": 4, "disagree": 0}, "on_each_pair's_order": {"agree": 5, "disagree": 0, "too_close_to_tell": 1}}, "RPBE against r²SCAN+rVV10": {"on_each_member's_sign": {"agree": 4, "disagree": 0}, "on_each_pair's_order": {"agree": 5, "disagree": 0, "too_close_to_tell": 1}, "mean_difference": -0.02, "mean_absolute_difference_as_percent_of_the_mean_size": 4.0, "mean_absolute_difference_in_changes_between_members_as_percent_of_their_mean_size": 5.6}, "rev-vdW-DF2 against r²SCAN+rVV10": {"on_each_member's_sign": {"agree": 4, "disagree": 0}, "on_each_pair's_order": {"agree": 5, "disagree": 0, "too_close_to_tell": 1}, "mean_difference": -0.0175, "mean_absolute_difference_as_percent_of_the_mean_size": 3.5, "mean_absolute_difference_in_changes_between_members_as_percent_of_their_mean_size": 6.5}, "HSE06 against r²SCAN+rVV10": {"on_each_member's_sign": {"agree": 4, "disagree": 0}, "on_each_pair's_order": {"agree": 5, "disagree": 0, "too_close_to_tell": 1}, "mean_difference": 0.025, "mean_absolute_difference_as_percent_of_the_mean_size": 5.0, "mean_absolute_difference_in_changes_between_members_as_percent_of_their_mean_size": 3.7}}}]}